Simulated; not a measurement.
{"material": "amorphous SiO₂/largely crystalline HfO₂ with an oxide layer of 75% Tc and 25% B", "family": "dipole layers between amorphous silica and largely crystalline hafnia", "design": {"dopant": "B", "codopant": "Tc", "share": 75}, "added_cations_1e14_per_cm2": {"B": 1.81, "Tc": 5.44}, "method": "Learned potentials made this structure. NEP89 quenched the two films, and PET-MAD relaxed them, and then, with every mass set to 25 u, melted the middle of the stack at 5000 K, held it at 3200 K for 4.5 ps, cooled it to 1400 K in 9 ps and then to 100 K, and relaxed it. r²SCAN at 500 eV (PAW, Γ point, dipole correction) then relaxed it for up to 12 steps, towards 0.12 eV/Å. Atoms tagged 0 stayed where the potentials put them, and those tagged 2 moved as one body. The undoped stacks' and crystalline oxides' values were calculated beforehand in the DFT code, with the same PAW files. A threshold shift is the vacuum step of a blank, which is the same stack with a layer of HfO₂, less this stack's. In trials with Tc alone, no chain of bonds joined the silica to the hafnia in 8 of 11 cells. The shift of such a cell is that of two separate faces with the oxide between them, and not of a bonded gate stack.", "check_against_measurements": "This method missed its check: for six elements, differences between mean shifts were 0.32 V off, where 0.25 was allowed and predicting no change gives 0.44. That supports a large change's direction, and not its size. The other quantities are unchecked. No measured shift was compared for B. No measured shift was compared for Tc.", "limits": "There is no silicon channel, gate metal or fixed charge, and the layer was put at the interface by hand. The potentials have no explicit long-range electrostatics. PET-MAD's energies favour large dipoles more than r²SCAN's do, so it probably exaggerates differences between layers. The slab's free faces can set its gap. The melt's height is fixed by an assumed volume for each oxide, which the added thickness mostly repeats.", "note": "This is one small glass. Its step scatters from glass to glass by 0.6 to 1.2 V, depending on the layer, so only the mean of many is a prediction. A state's shares are as the DFT code divides it among the atoms, and another division would give other shares.", "zero_of_the_shifts": "The blank only adds HfO₂ to HfO₂, which should shift nothing, yet its vacuum step lies 0.26 ± 0.05 V from that of the stack with no layer, for an unknown cause. So the zero of these shifts is unsure by about that much, and those from the blank were mostly more negative than the measured ones.", "r2SCAN": {"vacuum_step_hafnia_less_silica_eV": -1.763, "slab_gap_eV": 0.773, "highest_filled_state_shares": {"O": 0.95, "Si": 0.0, "Hf": 0.05, "B": 0.0, "Tc": 0.0}, "lowest_empty_state_shares": {"O": 0.49, "Si": 0.0, "Hf": 0.02, "B": 0.0, "Tc": 0.49}, "threshold_shift_V": 0.103, "largest_force_left_eV_per_angstrom": 0.832, "dopants": {"B": {"effective_coordination_number": 2.93, "oxygen_bond_angstrom": 1.379, "share_of_its_oxygens_on_Si": 0.17, "share_of_its_oxygens_on_Hf": 0.83}, "Tc": {"effective_coordination_number": 3.92, "oxygen_bond_angstrom": 1.719, "share_of_its_oxygens_on_Si": 0.0, "share_of_its_oxygens_on_Hf": 0.54}}, "Si_O_Si_bridges": 47, "oxygens_on_one_Si": 2, "O_O_bonds": 0}, "structure_from_the_learned_potentials": {"cell_angstrom": [10.5, 10.5, 31.0], "elements": "O O O O O O Si O O O O Si O Si O O O O O O Si Si O O O Si O O Si Si O O Si O O O Si Si O O O Si O Si O Si O O O O O Si Si Si O O Si Si O Si O Si O Si O O O Si O O O Si O Hf Hf O O Hf O Hf Hf O O Hf O O Hf O O O O O Hf Hf Hf O O O O O O Hf O Hf O O O Hf O Hf O Hf Hf Hf O O Hf O O O O O O Hf O O O O O O O O Hf O O O Hf Hf O O Hf Hf O O O O B O O O O Tc O B Tc O O O O Tc O O Tc O O O Tc Tc O O O O O O O O", "tags": "01110010100100101010101110010100001011001011010001100111001001001101110112221122112222222111111122212222122211122111112121111222112112212122211111111111111111111111111111111111", "positions_angstrom": [[5.513, 0.102, 5.374], [9.714, 0.677, 9.701], [0.127, 6.422, 11.823], [6.399, 8.877, 12.177], [1.048, 9.253, 6.138], [4.401, 6.578, 8.263], [4.336, 3.485, 9.518], [0.268, 1.223, 5.333], [5.668, 0.862, 12.378], [9.171, 1.807, 7.319], [7.974, 6.078, 5.205], [4.505, 1.962, 12.203], [6.774, 4.021, 6.183], [9.333, 6.546, 7.947], [8.184, 0.302, 11.821], [2.059, 8.61, 8.452], [9.658, 8.85, 11.007], [5.366, 3.629, 8.265], [9.298, 6.68, 9.564], [2.837, 3.448, 8.825], [4.941, 7.81, 9.173], [8.251, 4.642, 5.984], [4.606, 4.688, 10.54], [5.557, 7.009, 10.402], [7.649, 7.449, 21.45], [6.03, 10.327, 8.388], [4.247, 4.987, 6.22], [6.405, 0.028, 9.948], [10.263, 1.562, 8.472], [2.433, 9.088, 9.921], [8.074, 7.434, 7.392], [4.642, 2.486, 5.966], [9.298, 1.867, 5.699], [9.106, 3.44, 5.262], [0.337, 0.574, 12.092], [2.879, 0.58, 5.873], [6.641, 10.359, 11.576], [1.63, 6.413, 11.197], [4.71, 0.629, 7.848], [7.489, 8.835, 5.278], [0.152, 9.797, 20.094], [4.408, 0.924, 6.258], [1.698, 7.984, 10.805], [1.772, 1.155, 11.548], [7.22, 0.104, 7.335], [4.68, 6.029, 11.395], [5.75, 8.758, 8.151], [9.016, 5.047, 7.373], [2.831, 7.26, 6.317], [1.582, 2.689, 11.049], [2.115, 0.101, 10.344], [1.318, 0.357, 6.254], [1.547, 7.996, 7.044], [1.495, 3.634, 9.73], [3.115, 6.246, 11.869], [1.482, 5.215, 10.087], [7.268, 7.373, 5.959], [4.265, 6.544, 6.641], [9.933, 1.58, 15.479], [5.257, 3.793, 6.652], [1.049, 0.831, 7.791], [6.771, 7.417, 12.833], [5.643, 7.14, 5.998], [7.098, 10.354, 5.723], [4.499, 2.255, 10.581], [4.019, 8.883, 9.975], [0.276, 7.023, 7.327], [9.614, 10.462, 11.168], [5.617, 6.234, 12.68], [0.214, 3.065, 8.934], [8.124, 0.929, 5.061], [9.405, 7.238, 11.111], [7.295, 3.046, 18.538], [0.403, 1.825, 25.508], [0.404, 7.08, 25.506], [5.656, 2.978, 25.93], [5.461, 9.313, 22.171], [2.47, 2.96, 20.236], [9.157, 8.23, 25.931], [9.154, 9.665, 24.402], [0.459, 5.352, 21.636], [7.375, 8.819, 19.36], [2.148, 8.228, 25.932], [7.403, 7.082, 25.511], [7.403, 0.576, 23.922], [3.903, 0.576, 23.92], [2.154, 4.414, 24.41], [5.654, 8.23, 25.939], [9.154, 5.788, 25.88], [9.226, 4.625, 22.268], [3.568, 7.416, 21.285], [1.856, 1.789, 21.633], [3.932, 2.306, 16.852], [6.75, 3.87, 16.778], [7.407, 9.499, 21.207], [3.613, 3.4, 15.203], [7.407, 3.302, 24.115], [3.904, 5.827, 23.924], [0.407, 5.819, 23.927], [9.508, 1.86, 20.922], [0.405, 3.293, 24.117], [3.903, 7.078, 25.511], [5.651, 0.538, 25.876], [2.152, 9.663, 24.401], [0.306, 3.82, 14.059], [0.403, 8.543, 24.108], [2.156, 5.786, 25.881], [5.655, 4.419, 24.405], [0.538, 4.042, 20.151], [4.176, 5.37, 21.257], [6.466, 0.73, 20.623], [5.653, 9.666, 24.407], [9.157, 4.416, 24.408], [5.543, 6.686, 15.805], [0.571, 7.15, 20.776], [9.672, 7.646, 18.395], [0.23, 0.651, 21.756], [3.316, 5.045, 19.349], [2.152, 2.975, 25.938], [4.22, 0.268, 16.543], [3.904, 3.301, 24.12], [5.827, 8.543, 16.789], [6.73, 10.416, 15.035], [7.414, 5.512, 21.757], [5.658, 4.934, 22.432], [9.152, 0.535, 25.875], [3.904, 8.55, 24.122], [0.403, 0.569, 23.923], [5.869, 6.014, 20.134], [6.82, 7.472, 14.443], [7.402, 5.828, 23.927], [9.125, 9.856, 22.224], [7.323, 6.868, 19.055], [9.154, 2.978, 25.935], [5.652, 5.788, 25.879], [1.713, 8.64, 16.037], [7.404, 1.832, 25.504], [8.918, 3.414, 19.844], [7.403, 8.55, 24.12], [2.152, 0.533, 25.873], [3.902, 1.828, 25.506], [5.827, 2.391, 19.926], [2.29, 4.706, 22.04], [4.325, 6.36, 17.538], [10.398, 10.387, 17.437], [7.201, 3.505, 20.945], [4.132, 5.231, 18.21], [1.012, 6.779, 14.194], [3.861, 9.832, 20.031], [6.912, 0.332, 17.769], [4.855, 3.24, 13.178], [5.949, 10.284, 16.507], [8.511, 2.569, 13.259], [4.677, 3.766, 14.46], [2.017, 7.065, 15.505], [2.197, 9.634, 22.189], [8.604, 5.5, 19.849], [1.592, 5.954, 16.715], [9.77, 2.687, 17.948], [9.452, 2.979, 14.58], [3.048, 1.264, 12.555], [6.965, 5.94, 17.243], [0.459, 1.464, 17.547], [4.83, 4.07, 17.759], [3.739, 6.955, 14.95], [1.276, 1.503, 19.078], [3.773, 9.129, 21.535], [0.435, 8.236, 19.374], [3.814, 2.039, 18.912], [5.621, 4.659, 15.069], [1.912, 8.241, 18.614], [1.838, 1.914, 16.57], [8.115, 6.944, 12.034], [8.475, 3.967, 15.703], [5.853, 2.164, 16.287], [4.347, 3.308, 21.017]]}, "structure_after_r2SCAN": {"cell_angstrom": [10.5, 10.5, 31.0], "elements": "O O O O O O Si O O O O Si O Si O O O O O O Si Si O O O Si O O Si Si O O Si O O O Si Si O O O Si O Si O Si O O O O O Si Si Si O O Si Si O Si O Si O Si O O O Si O O O Si O Hf Hf O O Hf O Hf Hf O O Hf O O Hf O O O O O Hf Hf Hf O O O O O O Hf O Hf O O O Hf O Hf O Hf Hf Hf O O Hf O O O O O O Hf O O O O O O O O Hf O O O Hf Hf O O Hf Hf O O O O B O O O O Tc O B Tc O O O O Tc O O Tc O O O Tc Tc O O O O O O O O", "tags": "01110010100100101010101110010100001011001011010001100111001001001101110112221122112222222111111122212222122211122111112121111222112112212122211111111111111111111111111111111111", "positions_angstrom": [[5.513, 0.102, 5.374], [9.728, 0.648, 9.692], [0.146, 6.39, 11.848], [6.48, 8.839, 12.171], [1.048, 9.253, 6.138], [4.401, 6.578, 8.263], [4.338, 3.461, 9.499], [0.268, 1.223, 5.333], [5.688, 0.783, 12.357], [9.171, 1.807, 7.319], [7.974, 6.078, 5.205], [4.535, 1.871, 12.09], [6.774, 4.021, 6.183], [9.333, 6.546, 7.947], [8.224, 0.318, 11.841], [2.059, 8.61, 8.452], [9.637, 8.819, 11.021], [5.366, 3.629, 8.265], [9.341, 6.656, 9.558], [2.837, 3.448, 8.825], [4.97, 7.788, 9.171], [8.251, 4.642, 5.984], [4.612, 4.634, 10.557], [5.604, 6.958, 10.381], [7.87, 6.889, 21.081], [6.03, 10.327, 8.388], [4.247, 4.987, 6.22], [6.447, -0.004, 9.943], [10.263, 1.562, 8.472], [2.457, 9.053, 9.916], [8.074, 7.434, 7.392], [4.642, 2.486, 5.966], [9.298, 1.867, 5.699], [9.106, 3.44, 5.262], [0.392, 0.498, 12.061], [2.879, 0.58, 5.873], [6.703, 10.322, 11.558], [1.65, 6.401, 11.214], [4.71, 0.629, 7.848], [7.489, 8.835, 5.278], [0.749, 9.342, 19.662], [4.408, 0.924, 6.258], [1.696, 7.965, 10.803], [1.805, 1.101, 11.508], [7.22, 0.104, 7.335], [4.706, 5.998, 11.372], [5.75, 8.758, 8.151], [9.016, 5.047, 7.373], [2.831, 7.26, 6.317], [1.615, 2.646, 11.046], [2.16, 0.08, 10.294], [1.318, 0.357, 6.254], [1.547, 7.996, 7.044], [1.5, 3.614, 9.741], [3.153, 6.238, 11.854], [1.496, 5.186, 10.125], [7.268, 7.373, 5.959], [4.265, 6.544, 6.641], [10.352, 1.678, 14.91], [5.257, 3.793, 6.652], [1.049, 0.831, 7.791], [6.84, 7.364, 12.779], [5.643, 7.14, 5.998], [7.098, 10.354, 5.723], [4.524, 2.176, 10.487], [4.037, 8.822, 10.007], [0.276, 7.023, 7.327], [9.638, 10.434, 11.158], [5.632, 6.225, 12.674], [0.21, 3.057, 8.956], [8.124, 0.929, 5.061], [9.442, 7.2, 11.096], [7.762, 2.559, 18.05], [0.814, 1.197, 25.132], [0.815, 6.452, 25.13], [6.067, 2.35, 25.553], [5.877, 8.722, 21.838], [2.811, 2.391, 19.743], [9.569, 7.601, 25.555], [9.566, 9.037, 24.026], [0.866, 4.791, 21.313], [7.953, 8.361, 19.024], [2.56, 7.599, 25.556], [7.814, 6.453, 25.135], [7.814, -0.052, 23.545], [4.314, -0.053, 23.543], [2.565, 3.786, 24.033], [6.065, 7.601, 25.562], [9.565, 5.159, 25.503], [9.617, 4.062, 21.886], [3.999, 6.805, 20.977], [2.238, 1.162, 21.134], [4.237, 1.891, 16.41], [7.039, 3.515, 16.436], [7.839, 8.965, 20.875], [3.756, 3.241, 15.048], [7.818, 2.674, 23.738], [4.315, 5.199, 23.548], [0.818, 5.19, 23.55], [9.869, 1.334, 20.449], [0.816, 2.664, 23.741], [4.314, 6.45, 25.134], [6.062, -0.09, 25.5], [2.564, 9.034, 24.025], [0.755, 4.177, 14.096], [0.815, 7.914, 23.732], [2.568, 5.157, 25.504], [6.066, 3.79, 24.029], [0.916, 3.553, 19.783], [4.567, 4.678, 20.927], [6.881, 0.212, 20.464], [6.064, 9.038, 24.031], [9.569, 3.788, 24.032], [5.751, 6.401, 15.635], [0.875, 6.674, 20.592], [10.328, 7.216, 18.005], [0.57, 0.151, 21.338], [3.581, 4.47, 19.042], [2.563, 2.346, 25.561], [4.596, -0.19, 15.861], [4.315, 2.672, 23.744], [6.074, 8.18, 16.889], [7.435, 9.984, 15.311], [7.78, 4.91, 21.378], [6.072, 4.198, 22.05], [9.564, -0.093, 25.499], [4.316, 7.921, 23.746], [0.814, -0.06, 23.547], [6.179, 5.434, 19.809], [6.997, 7.366, 14.385], [7.814, 5.2, 23.551], [9.592, 9.238, 21.821], [7.631, 6.402, 18.794], [9.565, 2.349, 25.558], [6.063, 5.159, 25.503], [2.034, 8.876, 16.21], [7.815, 1.204, 25.128], [9.346, 2.959, 19.37], [7.814, 7.921, 23.744], [2.564, -0.095, 25.497], [4.314, 1.2, 25.129], [6.284, 1.76, 19.493], [2.676, 4.09, 21.725], [4.517, 5.841, 17.256], [10.242, 10.378, 16.877], [7.614, 2.961, 20.454], [4.413, 4.699, 17.92], [1.409, 7.551, 13.876], [4.29, 9.195, 19.744], [6.531, 0.204, 17.923], [4.916, 3.188, 12.982], [6.198, 9.87, 16.436], [9.338, 2.948, 12.629], [4.792, 3.643, 14.272], [2.285, 7.436, 15.324], [2.627, 9.009, 21.835], [8.951, 5.03, 19.469], [1.72, 6.098, 16.203], [10.28, 2.706, 17.386], [9.918, 3.185, 14.175], [3.091, 1.196, 12.506], [7.207, 5.583, 16.985], [0.697, 1.246, 16.974], [5.174, 3.577, 17.489], [4.034, 7.252, 14.934], [1.464, 1.134, 18.53], [4.204, 8.491, 21.244], [0.976, 7.692, 19.136], [4.017, 1.477, 18.39], [5.767, 4.489, 14.855], [2.511, 7.506, 18.518], [2.175, 1.313, 16.034], [8.132, 6.841, 11.963], [8.634, 3.871, 15.198], [6.126, 1.872, 15.799], [4.731, 2.671, 20.515]]}, "run_times": ["melt and quench of 2 cells with the learned potential PET-MAD, 64 runs (176 atoms): 3,810 to 7,221 s each on 4 vCPUs (AMD EPYC).", "r²SCAN relaxation, 127 runs (176 atoms): 197 to 989 s each on 16 vCPUs (AMD EPYC, Intel Xeon).", "HSE06 single point, 3 runs (176 atoms): 1,290 to 1,454 s each on 16 vCPUs (AMD EPYC, Intel Xeon)."]}